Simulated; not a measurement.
{"formula": "YInO3", "space_group": "P6_3cm", "property": "large polarons", "method": {"name": "r²SCAN, by Fröhlich's model and Feynman's solution of it, from the band masses, the Born charges and the vibrations at Γ", "program": "dft", "known_error": "In our tests on six simple semiconductors and halides, the electrons' coupling lay within 20% of the value that follows from measurements in five (listed by Devreese, arXiv:cond-mat/0004497) and was half of it in CuCl (whose measured phonon we took from memory), and holes, edges of d or f bands and compounds of Pb, Bi or Po weren't tested."}, "notes": ["Spin–orbit coupling is left out. Where an edge is made of the levels of In, other than s levels, it can change that carrier's mass severalfold, and the other values change with the mass.", "Masses are in electron masses, at the polar phonons' energy from each band edge, and α is the Fröhlich coupling. The model leaves out short-range forces, which can trap a carrier whatever its α.", "Here k is in the reciprocal vectors of the cell that is given.", "The remaining notes are on the crystal's structure and ground state.", "The gap in r²SCAN is typically 20 to 30% too narrow, by our tests."], "caution": "The crystal's structure or ground state is in some doubt; see the notes after the results.", "values": {"electron_frohlich_coupling": 1.53, "electron_polaron_binding_meV": 104, "electron_polaron_mass_m_e": 0.55, "hole_frohlich_coupling": null, "hole_polaron_binding_meV": null, "hole_polaron_mass_m_e": null, "mean_longitudinal_polar_phonon_meV": 66}, "structure": {"cell": {"a": 6.288, "c": 12.27}, "sites": [["Y", "2a", 0, 0, 0], ["Y", "4b", "1/3", "2/3", 0.0357], ["In", "6c", 0.3334, 0, 0.2703], ["O", "2a", 0, 0, 0.3023], ["O", "4b", "1/3", "2/3", 0.2422], ["O", "6c", 0.3059, 0, 0.0991], ["O", "6c", 0.3623, 0, 0.4397]], "relaxed_in": "r²SCAN", "starting_structure": "a measured one from the Crystallography Open Database"}, "ground_state": {"method": "r²SCAN", "program": "dft", "energy_above_hull_meV_per_atom": 4, "magnetic_order": "none"}, "notes_on_the_results": {"notes": ["ε∞ is 4.05 and ε₀ is 12.6, and 1/ε∞ − 1/ε₀, as a mean over directions, is 0.168. The longitudinal polar modes that screen most lie between 50 and 79 meV.", "Electrons, at Γ: the conductivity mass is 0.41, and α uses ⟨√m⟩² = 0.40. Summed over the polar modes, α is 1.53, and with a mean phonon of 66 meV the length √(ħ/2mω) is 12.0 Å. The polaron is bound by 104 meV, and its mass is 0.55.", "Holes, at a point near k = (0.38, 0, 0): the conductivity mass is 2.7, and α uses ⟨√m⟩² = 2.8. Summed over the polar modes, α is 4.05, and with a mean phonon of 66 meV the length √(ħ/2mω) is 4.5 Å. The polaron is bound by 286 meV, and its mass is 9.2. With the band's anisotropy, the coupling adds to the polaron's mass, to first order, as α = 5.10 would in a round band. By direction and band, the masses run from about 1.5 to 16 or more, so one mass stands for them only roughly. So heavy a carrier, with so short a length, may really be a small polaron, which this model doesn't describe. The band is no ellipsoid, and by a rough estimate its warping could change the polaron's mass by over a fifth. None of these numbers for the holes counts as a value, since in some directions their band turns back short of the energy at which its mass is fitted, so that the fitted masses jump from one direction to the next.", "Each band within 0.12 eV of an edge is calculated out to 0.4 Å⁻¹ from it, and interpolated smoothly between the calculated directions. The conductivity mass is from the carriers' mean squared speed in those bands, by Boltzmann's weights. Their kT is set to two fifths of the phonons' energy, so that a parabolic band's current would be carried at that energy.", "For the coupling and the range of masses, a band is taken as a parabola in each direction, which understates α and the polaron's mass where it flattens further out. Where it doesn't reach the phonons' energy, the parabola is fitted where it comes nearest to that, and is rough. In the coupling, a split-off band counts by its Boltzmann factor at 300 K, or is left out if it's over 0.04 eV away and flat in some direction. A polaron's mass is the conductivity mass times the factor that Feynman's whole solution gives for the ellipsoid that best fits its band.", "The remaining notes are on the crystal's structure and ground state.", "Learned potentials relaxed some other structures of this formula and put them higher, and DFT didn't calculate them, so one may still be lower."]}, "run_times": {"this_property": ["r²SCAN DFPT Γ-point phonons, permittivity and Born charges with their ground state (30 atoms, 75 k-points, 144-point k-mesh for the field's response in a reduced basis): 40 min on 16 vCPUs (AMD EPYC).", "r²SCAN single point with band energies, 2 runs (30 atoms, 32 k-points): 40 s (bands at 42 k-points) and 61 s (bands at 92 k-points) on 16 vCPUs (AMD EPYC).", "r²SCAN single point with band energies (30 atoms, 32 k-points, bands at 1 k-point): 36 s on 4 vCPUs (Intel Xeon).", "Together these used 11 vCPU-hours."]}}